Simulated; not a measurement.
{"material": "amorphous Ta₀.₉Y₀.₁O₂.₄ on GaN", "family": "amorphous insulators on GaN and silicon carbide", "design": {"channel": "GaN", "host": "Ta", "guest": "Y", "share": 0.1, "nitrogen": 0}, "what": "one cell of amorphous Ta₀.₉Y₀.₁O₂.₄", "formula": "Ta27Y3O72", "method": "Quenched from the melt with the learned potential PET-MAD, which also gave the vibrations, and relaxed with its cell in r²SCAN (our DFT code). The gap with vibrations is from one snapshot, so its difference from the gap at rest is noisy. A gap is at Γ. It passes over one filled level for every 20 anions, and up to as many empty ones that are spread over fewer than ten atoms. The optical permittivity is from r²SCAN in VASP.", "check_against_measurements": {"summary": "Barriers for holes were compared with 18 photoemission values from three groups, mostly of simple oxides on GaN. A change of insulator within one group's values was 0.63 eV off, against 1.03 eV for predicting no change, but among the metal oxides alone it was hardly better than predicting no change. Barriers for electrons failed the same check (1.6 eV off, no better than no change), and oxynitrides, the interface's own dipole and the other properties are unchecked.", "properties": {"barrier for holes": {"bar": "missed, with an error in a change of 0.63 eV, where 0.5 was allowed and predicting no change gives 1.03", "least_change_taken_as_resolved": "0.65 eV"}}, "failed": {"barrier for electrons": "an error in a change of 1.63 eV, against a bar of 0.50 and 1.60 for predicting no change"}}, "known_limit": "Against 12 measured cases on GaN and SiC, ten of this method's conduction edges were within about 0.8 eV, as often high as low. MgO's was about 3 eV too low, and that of an oxide of Al and Ti 1.5 eV too high. So a change in the barrier for electrons between insulators was no better than predicting none.", "caveats": ["By our own rule, a cell is partly crystallised if its cations' strongest Bragg peak is over half a perfect crystal's. Glassy ones have 0.15 to 0.4 of it, and some lie between.", "The hybrid's gaps of these glasses can miss those of real films by about 2 eV either way. Silica's is 9.9 eV against a measured 8.9 (Afanas'ev and Stesmans, 2000), and MgO's barriers on GaN are 2.3 eV for holes and 0.1 for electrons, against a measured 1.2 and 2.8 (Supardan and colleagues, 2019)."], "quench_ps": 13.8, "partly_crystallised": false, "density_g_cm3": 6.803, "optical_permittivity_zz": 3.896, "gap_ev": {"r2scan": 3.987, "hse06": 5.028, "dielectric_dependent_pbe0": 5.857, "dielectric_dependent_pbe0_with_vibrations": 5.36}, "cations": {"Ta": {"anions_around": 5.407, "median_bond_angstrom": 1.948}, "Y": {"anions_around": 7.0, "median_bond_angstrom": 2.322}}, "largest_force_left_ev_angstrom": 0.029, "structure_from_learned_potential": {"lattice_angstrom": [[11.527, 0.0, 0.0], [0.0, 11.527, 0.0], [0.0, 0.0, 11.527]], "sites_fractional": [["O", 0.5922, 0.5411, 0.1666], ["O", 0.3348, 0.3266, 0.5139], ["O", 0.2238, 0.9862, 0.8082], ["O", 0.3773, 0.7075, 0.0995], ["Ta", 0.3793, 0.2514, 0.3432], ["Y", 0.3957, 0.5626, 0.2177], ["O", 0.1868, 0.2963, 0.0868], ["Ta", 0.3361, 0.2761, 0.0373], ["O", 0.9899, 0.6576, 0.2967], ["O", 0.755, 0.9569, 0.1402], ["Ta", 0.6382, 0.1802, 0.8483], ["O", 0.5274, 0.0631, 0.875], ["O", 0.2677, 0.6045, 0.7692], ["O", 0.9937, 0.3801, 0.1867], ["O", 0.1549, 0.639, 0.5267], ["Ta", 0.8062, 0.5033, 0.5683], ["Ta", 0.0633, 0.5276, 0.2203], ["Ta", 0.1141, 0.9124, 0.713], ["O", 0.7933, 0.2065, 0.3807], ["Ta", 0.8438, 0.9211, 0.8651], ["O", 0.7772, 0.28, 0.8583], ["O", 0.998, 0.2873, 0.9316], ["O", 0.3743, 0.1336, 0.6835], ["Ta", 0.6508, 0.9603, 0.2611], ["O", 0.7429, 0.5163, 0.9917], ["O", 0.1114, 0.4764, 0.3756], ["O", 0.3968, 0.2149, 0.1806], ["O", 0.6183, 0.1167, 0.2665], ["O", 0.0215, 0.4867, 0.8], ["O", 0.4481, 0.9122, 0.7395], ["O", 0.8721, 0.1785, 0.1305], ["O", 0.7691, 0.6864, 0.1819], ["O", 0.398, 0.9465, 0.0412], ["Ta", 0.5445, 0.6454, 0.5456], ["O", 0.1163, 0.8084, 0.4188], ["O", 0.7537, 0.0529, 0.8857], ["O", 0.9028, 0.8137, 0.5128], ["O", 0.6155, 0.9802, 0.5656], ["O", 0.6015, 0.2162, 0.6935], ["O", 0.9404, 0.9255, 0.0073], ["O", 0.5073, 0.8863, 0.251], ["Ta", 0.5912, 0.4342, 0.0349], ["Ta", 0.2769, 0.7614, 0.4616], ["Ta", 0.9942, 0.699, 0.4556], ["O", 0.1734, 0.4449, 0.6237], ["O", 0.4342, 0.4134, 0.0904], ["O", 0.7266, 0.8961, 0.384], ["Y", 0.4322, 0.984, 0.5595], ["O", 0.0664, 0.7423, 0.7355], ["Ta", 0.3928, 0.4931, 0.8111], ["Ta", 0.9219, 0.0162, 0.141], ["O", 0.4824, 0.6356, 0.711], ["O", 0.5634, 0.6266, 0.3735], ["O", 0.3336, 0.7237, 0.3159], ["O", 0.471, 0.1625, 0.4725], ["O", 0.8111, 0.6133, 0.4271], ["O", 0.6705, 0.3144, 0.1193], ["O", 0.2492, 0.8136, 0.6437], ["Ta", 0.4517, 0.2481, 0.6147], ["Ta", 0.02, 0.2518, 0.088], ["O", 0.8431, 0.0487, 0.559], ["O", 0.9636, 0.9612, 0.2808], ["O", 0.8146, 0.4639, 0.7259], ["Ta", 0.102, 0.5839, 0.7007], ["O", 0.5523, 0.2904, 0.9336], ["O", 0.6647, 0.7431, 0.5652], ["O", 0.8576, 0.3695, 0.5088], ["O", 0.2051, 0.5515, 0.1663], ["Ta", 0.9126, 0.3451, 0.7975], ["O", 0.9751, 0.9683, 0.7846], ["O", 0.7535, 0.4339, 0.296], ["O", 0.4442, 0.3977, 0.695], ["O", 0.8122, 0.7605, 0.9269], ["O", 0.9593, 0.5872, 0.5893], ["O", 0.9436, 0.2498, 0.6747], ["O", 0.3146, 0.389, 0.9023], ["Ta", 0.3762, 0.9905, 0.8872], ["O", 0.3363, 0.8059, 0.8845], ["O", 0.1085, 0.9867, 0.5778], ["Ta", 0.704, 0.5851, 0.2978], ["O", 0.0278, 0.1687, 0.434], ["Ta", 0.8975, 0.1952, 0.5097], ["O", 0.0719, 0.1, 0.1202], ["O", 0.9747, 0.5912, 0.0736], ["O", 0.7767, 0.8715, 0.7222], ["O", 0.3023, 0.9214, 0.4386], ["O", 0.2589, 0.1535, 0.3576], ["Ta", 0.6826, 0.2749, 0.2784], ["Ta", 0.8296, 0.6431, 0.0359], ["Y", 0.1339, 0.0046, 0.3688], ["Ta", 0.7545, 0.9053, 0.5605], ["O", 0.5173, 0.525, 0.9085], ["Ta", 0.374, 0.7643, 0.7382], ["O", 0.5493, 0.3269, 0.3444], ["O", 0.3612, 0.5821, 0.4932], ["O", 0.4366, 0.7819, 0.5458], ["O", 0.3207, 0.4075, 0.3227], ["O", 0.6399, 0.5065, 0.5622], ["Ta", 0.2428, 0.4675, 0.4772], ["O", 0.3282, 0.1444, 0.9446], ["Ta", 0.3602, 0.848, 0.1719], ["O", 0.2205, 0.9085, 0.2112]]}, "structure_after_r2scan": {"lattice_angstrom": [[11.534, 0.163, -0.099], [0.163, 11.373, -0.016], [-0.099, -0.016, 11.734]], "sites_fractional": [["O", 0.5808, 0.5414, 0.1697], ["O", 0.3412, 0.3363, 0.5118], ["O", 0.2325, 0.9879, 0.8083], ["O", 0.362, 0.708, 0.1026], ["Ta", 0.3702, 0.252, 0.3487], ["Y", 0.3847, 0.5603, 0.2148], ["O", 0.1749, 0.2992, 0.0877], ["Ta", 0.3242, 0.275, 0.0445], ["O", 0.9824, 0.677, 0.2813], ["O", 0.7602, 0.958, 0.1419], ["Ta", 0.6412, 0.179, 0.8435], ["O", 0.5278, 0.0674, 0.8781], ["O", 0.2698, 0.6022, 0.7659], ["O", 0.9921, 0.3854, 0.1959], ["O", 0.1655, 0.6449, 0.5327], ["Ta", 0.8086, 0.5134, 0.5609], ["Ta", 0.0538, 0.5383, 0.2129], ["Ta", 0.1205, 0.9129, 0.7159], ["O", 0.7772, 0.2105, 0.3981], ["Ta", 0.8513, 0.9153, 0.8627], ["O", 0.7772, 0.2786, 0.8421], ["O", 0.9791, 0.3098, 0.9397], ["O", 0.3736, 0.1387, 0.6786], ["Ta", 0.6576, 0.9528, 0.2604], ["O", 0.7312, 0.5135, 0.9966], ["O", 0.0997, 0.5142, 0.3785], ["O", 0.3819, 0.2128, 0.1888], ["O", 0.6157, 0.1099, 0.2715], ["O", 0.0267, 0.4879, 0.7949], ["O", 0.4557, 0.9117, 0.7442], ["O", 0.8692, 0.1818, 0.1411], ["O", 0.7548, 0.6886, 0.1777], ["O", 0.4041, 0.9434, 0.0436], ["Ta", 0.5546, 0.6383, 0.5511], ["O", 0.1268, 0.8033, 0.409], ["O", 0.7575, 0.0484, 0.8819], ["O", 0.9138, 0.807, 0.5026], ["O", 0.622, 0.9607, 0.5657], ["O", 0.6028, 0.205, 0.6897], ["O", 0.9389, 0.9114, 0.0077], ["O", 0.5185, 0.8739, 0.2439], ["Ta", 0.5841, 0.4315, 0.038], ["Ta", 0.2866, 0.7615, 0.4641], ["Ta", 0.0073, 0.6917, 0.4414], ["O", 0.1709, 0.4432, 0.6158], ["O", 0.4273, 0.4071, 0.092], ["O", 0.7339, 0.8913, 0.3847], ["Y", 0.4395, 0.9835, 0.5654], ["O", 0.0723, 0.746, 0.7346], ["Ta", 0.3868, 0.4872, 0.8185], ["Ta", 0.9249, 0.0155, 0.134], ["O", 0.4898, 0.6281, 0.7103], ["O", 0.568, 0.6287, 0.3808], ["O", 0.3421, 0.7275, 0.3193], ["O", 0.4696, 0.1602, 0.4718], ["O", 0.8168, 0.6067, 0.4141], ["O", 0.6575, 0.3073, 0.1248], ["O", 0.2598, 0.8154, 0.6453], ["Ta", 0.4537, 0.2499, 0.6128], ["Ta", 0.0077, 0.2594, 0.0872], ["O", 0.844, 0.0462, 0.5619], ["O", 0.9766, 0.9667, 0.2707], ["O", 0.8176, 0.4744, 0.7193], ["Ta", 0.1025, 0.5839, 0.6967], ["O", 0.5628, 0.2999, 0.9241], ["O", 0.6865, 0.7191, 0.5734], ["O", 0.8664, 0.3764, 0.5087], ["O", 0.1964, 0.5516, 0.1615], ["Ta", 0.9095, 0.352, 0.791], ["O", 0.9853, 0.9695, 0.7942], ["O", 0.7446, 0.4288, 0.2946], ["O", 0.4443, 0.3924, 0.7041], ["O", 0.7994, 0.7591, 0.9227], ["O", 0.9662, 0.5901, 0.5836], ["O", 0.9475, 0.2502, 0.6749], ["O", 0.3079, 0.3845, 0.9058], ["Ta", 0.3822, 0.9883, 0.8915], ["O", 0.3493, 0.8016, 0.8849], ["O", 0.105, 0.9829, 0.5807], ["Ta", 0.6975, 0.5845, 0.2944], ["O", 0.0189, 0.1662, 0.4334], ["Ta", 0.8947, 0.1967, 0.5144], ["O", 0.0627, 0.1012, 0.088], ["O", 0.9625, 0.5912, 0.0697], ["O", 0.7975, 0.8634, 0.7162], ["O", 0.3072, 0.9243, 0.4476], ["O", 0.2503, 0.1582, 0.369], ["Ta", 0.6715, 0.2719, 0.2839], ["Ta", 0.8151, 0.645, 0.0347], ["Y", 0.1348, 0.0045, 0.3781], ["Ta", 0.7687, 0.8983, 0.5587], ["O", 0.501, 0.5323, 0.9208], ["Ta", 0.3849, 0.7622, 0.7398], ["O", 0.5365, 0.3299, 0.3413], ["O", 0.3651, 0.5826, 0.4938], ["O", 0.4484, 0.7793, 0.5492], ["O", 0.3013, 0.4111, 0.3245], ["O", 0.6424, 0.4901, 0.556], ["Ta", 0.2402, 0.4779, 0.4759], ["O", 0.3281, 0.1422, 0.9529], ["Ta", 0.364, 0.8503, 0.1746], ["O", 0.2316, 0.9241, 0.2195]]}, "run_times": ["r²SCAN and HSE06 on the channel's crystal in our DFT code (4 atoms): 11 s on 16 vCPUs (Intel Xeon).", "melt, quench and vibrations of the glass with PET-MAD, 6 runs (102 atoms): 2,096 to 2,597 s each on 4 vCPUs (AMD EPYC).", "r²SCAN relaxation of the glass in our DFT code, 6 runs (102 atoms): 348 to 755 s each on 16 vCPUs (AMD EPYC).", "levels of the glass in our DFT code, once with HSE06 and twice with dielectric-dependent PBE0, 6 runs (102 atoms): 241 to 563 s each on 16 vCPUs (AMD EPYC).", "melt and quench of the insulator on the channel with PET-MAD, 10 runs (279 atoms): 862 to 1,894 s each on 16 vCPUs (AMD EPYC, Intel Xeon).", "r²SCAN relaxation of the stack in our DFT code, 10 runs (369 atoms): 432 to 1,360 s each on 16 vCPUs (AMD EPYC, Intel Xeon)."]}